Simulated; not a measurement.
{"formula": "La2PdAl2", "space_group": "C2/m", "property": "Bader charges", "method": {"name": "r²SCAN, with Bader's analysis of the density", "program": "our DFT code", "known_error": "In our tests on over 100 crystals, our DFT code's and VASP's mean charges of an element differed by 0.01 e in the median, and by about 0.3 e at most, in perchlorates, where our DFT code's match a calculation with all the electrons."}, "notes": ["Sites are numbered by element in the order of the structure's list, and are given only where an element's atoms differ by 0.05 e or more.", "A Bader charge is not an oxidation state: in a salt it's usually smaller, and in an alloy it also counts how the atoms share the space.", "Our own script averages the atoms' charges, and gives any maximum of the density on a bond between two like atoms of a non-metal or metalloid to those atoms.", "Electrons between the atoms, as in an electride, count as an atom's unless the density has a maximum there."], "values": {"mean_charges_e": {"La": 1.12, "Pd": -2.03, "Al": -0.11}, "charges_of_unlike_sites_e": {"La1": 0.98, "La2": 1.26, "Al1": 0.44, "Al2": -0.65}, "mean_basin_volumes_Å3": {"La": 25.3, "Pd": 28.6, "Al": 20.9}}, "structure": {"cell": {"a": 10.874, "b": 4.74, "c": 10.307, "beta": 114.27}, "sites": [["La", "4i", 0.0799, 0, 0.3799], ["La", "4i", 0.3314, 0, 0.8091], ["Pd", "4i", 0.3514, 0, 0.125], ["Al", "4i", 0.0995, 0, 0.9538], ["Al", "4i", 0.3821, 0, 0.3855]], "relaxed_in": "r²SCAN", "starting_structure": "a calculated one from the Alexandria database"}, "ground_state": {"method": "r²SCAN", "program": "our DFT code", "energy_above_hull_meV_per_atom": 68, "magnetic_order": "none"}, "run_times": {"this_property": ["Our DFT code, r²SCAN single point with Bader charges (10 atoms, 450 k-points): 17 s on 16 vCPUs (AMD EPYC)."]}}